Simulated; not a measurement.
{"formula": "K2SO4", "space_group": "Pnma", "property": "relaxed structure and ground state", "method": {"name": "r²SCAN", "program": "VASP 6.6.1", "in_general": "The crystal is relaxed with density functional theory in VASP, a plane-wave PAW code, using r²SCAN, a meta-GGA functional, with spin. DFT starts from a learned potential's guess (PET-MAD or PET-OMat) where that lies near the starting structure, and from the starting structure too where the guess goes far. A few collinear magnetic orders are tried wherever a moment survives, and the relaxation keeps the starting symmetry unless such an order lowers it. All this is at 0 K, for perfectly ordered crystals, without zero-point energy, spin–orbit coupling, a Hubbard U or long-range dispersion forces. VASP gives the energies, forces and stresses, and our own optimiser moves the atoms and the cell, with the stress corrected for the finite cutoff."}, "values": {"volume_Å3_per_atom": 15.32, "density_g_per_cm3": 2.7, "formation_energy_eV_per_atom": -2.048, "cohesive_energy_eV_per_atom": 4.31, "band_gap_eV": 6.3, "least_direct_gap_eV": 6.3, "magnetic_order": "none"}, "structure": {"cell": {"a": 7.452, "b": 5.736, "c": 10.034}, "sites": [["K", "4c", 0.0114, 0.25, 0.2015], ["K", "4c", 0.3294, 0.25, 0.9104], ["S", "4c", 0.2672, 0.25, 0.5798], ["O", "4c", 0.2013, 0.25, 0.44], ["O", "4c", 0.4651, 0.25, 0.5832], ["O", "8d", 0.1978, 0.039, 0.648]], "relaxed_in": "r²SCAN", "starting_structure": "a measured one from the Crystallography Open Database", "before_relaxation": {"space_group": "Pnma", "cell": {"a": 7.478, "b": 5.77, "c": 10.071}, "sites": [["K", "4c", 0.0109, 0.25, 0.2045], ["K", "4c", 0.326, 0.25, 0.9106], ["S", "4c", 0.267, 0.25, 0.5801], ["O", "4c", 0.2024, 0.25, 0.4415], ["O", "4c", 0.4632, 0.25, 0.5838], ["O", "8d", 0.1983, 0.0412, 0.6478]]}}, "measured": ["Measured at 296 K: a = 7.478 Å, b = 5.770 Å and c = 10.071 Å (Ojima et al., Acta Crystallographica B, 1995; COD 2101318). The relaxed volume is 1.3% smaller. In the measured cell, the relaxed fractional coordinates put every atom within 0.03 Å of its measured place."], "notes_on_the_results": {"notes": ["Relaxed K₂SO₄: space group Pnma, 28 atoms in the primitive cell, 15.32 Å³ per atom, 2.70 g/cm³", "Neighbours: K1 has 9 O at 2.71 to 3.11 Å. K2 has 10 O at 2.72 to 3.15 Å [1 more O at 3.44 Å]. S has 4 O (1 at 1.47, 2 at 1.48 and 1 at 1.49 Å). O1 has 1 S at 1.49 Å and 5 K at 2.71 to 3.15 Å. O2 has 1 S at 1.47 Å and 4 K (1 at 2.72, 1 at 2.88 and 2 at 3.11 Å). O3 has 1 S at 1.48 Å and 5 K at 2.73 to 3.06 Å. The shortest K–S distance is 3.26 Å and K–K 3.75 Å.", "Formation energy: −2.048 eV per atom, from bcc K (space group Im-3m), orthorhombic S₈ (space group Fddd) and O₂ molecules.", "Magnetism: no moments survive from a start with parallel spins.", "Band gap (r²SCAN): 6.30 eV, direct, at Γ."]}, "run_times": {"this_calculation": ["VASP, r²SCAN single point (28 atoms, 12 k-points, spin-polarised, light settings): 6.2 min on 4 vCPUs (Intel Xeon).", "VASP, r²SCAN single point (28 atoms, 48 k-points): 3.0 min on 16 vCPUs (AMD EPYC).", "The learned potential PET-OMat, finite-difference Hessian to precondition DFT's relaxation (28 atoms): 9 s on 4 vCPUs (Intel Xeon).", "VASP, r²SCAN relaxation (28 atoms, 12 k-points, 3 steps): 6.4 min on 16 vCPUs (AMD EPYC).", "VASP, r²SCAN single point with band energies (28 atoms, 24 k-points, bands at 71 k-points): 9.2 min on 16 vCPUs (Intel Xeon).", "Together these used 5.4 vCPU-hours."]}}